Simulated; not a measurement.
{"formula": "Cu2ZnO4", "space_group": "I4_1/amd", "property": "relaxed structure and formation energy", "method": {"name": "r²SCAN", "program": "dft", "known_error": "On oxides and halides in our tests, it missed measured formation enthalpies by 0.07 eV per atom and volumes by 1% on average. Its competing phases and elements may have used any of our builds. Put on one zero, their energies agreed within 0.13 meV per atom in nine of ten, but about one magnetic run in fifty ended in another state."}, "notes": ["A learned potential took the relaxation's first steps, and DFT finished it. No distortion of lower symmetry was looked for, except any that an order of spins or orbitals brings, so the crystal may be unstable against one.", "The hull is built from a list of measured and predicted phases of these elements, in the same method. Most of those were relaxed by a learned potential and then loosely by DFT, which in a few left the potential's cell as it was.", "In our tests the cohesive energies of 22 transition metals missed by 0.4 eV per atom on average, and a compound carries its elements' errors in proportion.", "The formation energy is relative to fcc Cu, hcp Zn and O₂ molecules.", "The relaxed crystal is itself among the listed phases, one from the Materials Project.", "The gap of an oxide of Zn, Cd, In or tetravalent Sn in r²SCAN is often half the real one."], "caution": "Some of these results are doubtful; see the notes after them.", "structure": {"origin_choice": 2, "cell": {"a": 5.405, "c": 10.469}, "sites": [["Cu", "8c", 0, 0, 0], ["Zn", "4b", 0, 0.25, 0.375], ["O", "16h", 0, 0.0223, 0.7486]], "relaxed_in": "r²SCAN", "before_relaxation": {"source": "a calculated one from the Materials Project", "space_group": "I4_1/amd", "origin_choice": 2, "cell": {"a": 5.421, "c": 10.368}, "sites": [["Cu", "8c", 0, 0, 0], ["Zn", "4b", 0, 0.25, 0.375], ["O", "16h", 0, 0.0225, 0.7494]]}}, "values": {"formation_energy_eV_per_atom": -0.895, "energy_above_hull_meV_per_atom": 36, "cohesive_energy_eV_per_atom": 3.84, "band_gap_eV": 0.66, "gap_is_direct": false, "least_direct_gap_eV": 0.83, "density_g_per_cm3": 5.57, "volume_Å3_per_atom": 10.92, "magnetic_order": "none", "dimensions_of_bonding": 3, "is_polar": false, "nearest_neighbours_Å": {"Cu–O": 1.83, "Zn–O": 1.96}, "neighbours": {"Cu": "6 O (4 at 1.83 and 2 at 2.63 Å) [CuO₄ square, angles 85 to 95°]", "Zn": "4 O at 1.96 Å [ZnO₄ tetrahedron, angles 97 to 116°]", "O": "3 Cu (2 at 1.83 and 1 at 2.63 Å) and 1 Zn at 1.96 Å"}, "shortest_distances_of_other_pairs_Å": {"Cu–Cu": 2.7, "Cu–Zn": 3.29, "Zn–Zn": 3.76}, "lowest_mixture_of_other_formulas": [{"formula": "Cu3O4", "space_group": "P2_1/c", "share_of_atoms": 0.667, "formation_energy_eV_per_atom": -0.668, "structure_is_by_analogy": true}, {"formula": "ZnO", "space_group": "P6_3mc", "share_of_atoms": 0.286, "formation_energy_eV_per_atom": -1.636, "structure_is_from": "the Materials Project"}, {"formula": "O2", "space_group": "C2/m", "share_of_atoms": 0.048, "formation_energy_eV_per_atom": -0.028, "structure_is_from": "the Materials Project"}], "energy_above_that_mixture_meV_per_atom": 20}, "notes_on_the_results": {"notes": ["With a gap as narrow as this crystal's, r²SCAN can put the wrong valley lowest, as it does in Ge.", "Through its 6 O, Cu shares edges with 6 Cu, and corners with 6 Zn. Through its 4 O, Zn shares corners with 12 Cu.", "The crystal lies 36 meV per atom above another structure of this formula, one from the Materials Project in space group Fd-3m. That structure has a formation energy of −0.931 eV per atom and 10.1 Å³ per atom, and is listed with 14 atoms in its primitive cell. On its own mesh of k-points, that structure's gap is 0.3 eV in r²SCAN (a full calculation may find another magnetic order, and a gap that differs by about 1 eV).", "No lower state came from starting with parallel or opposed spins.", "The band gap is indirect, from Γ to a point near k = (0.49, 0.42, 0.45). The least direct gap lies at a point near k = (0.49, 0.39, 0.49). Here k is in the reciprocal axes of the conventional cell."]}, "run_times": {"relaxation_and_ground_state": ["r²SCAN single point, 5 runs (14 atoms): from 5 s (75 k-points, light settings) to 11 s (256 k-points) on 4 vCPUs (AMD EPYC), summing to 45 s.", "r²SCAN relaxation (14 atoms, 147 k-points, 6 steps): 10 s on 4 vCPUs (AMD EPYC).", "r²SCAN single point with band energies, 3 runs (14 atoms, 147 k-points): from 10 s (bands at 39 k-points) to 15 s (bands at 91 k-points) on 4 vCPUs (AMD EPYC), summing to 35 s.", "Together these used 6.0 vCPU-minutes."]}}